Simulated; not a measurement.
{"formula": "InAlTe2", "space_group": "I4/mcm", "property": "Seebeck coefficient against doping and temperature", "of": {"carriers": "holes"}, "method": {"name": "Boltzmann equation at a constant relaxation time, on HSE06's bands with spin–orbit coupling, as our own script fitted them to its levels and r²SCAN's", "program": "The DFT code and BoltzTraP2 26.3.1", "known_error": "In our tests on five undoped semimetals at 300 K, it had the wrong sign in two, and missed the measured coefficients by 8 to 79 μV/K, while it gave another, Fe₂VAl, a false gap of about 1 eV. In later tests with the DFT code on ScAs and WSi₂, whose bands overlap by over 1 eV, it had the right signs, and missed their small coefficients by up to 7 μV/K. In our tests on 16 doped crystals with gaps under 1 eV in r²SCAN, it missed 66 measured coefficients by 20 μV/K in the median, and nine in ten by under 70."}, "notes": ["BoltzTraP2 interpolated the bands from 127 k-points that symmetry leaves distinct, and misses further points near the edges by about 1 meV.", "Each mass is that of one parabolic band with as many holes and the same conductivity or Seebeck coefficient. Those are of the holes alone, and count the undoped crystal's own among them.", "The values without an axis are for grains of all orientations side by side.", "While one sign of carrier conducts, the coefficient depends on how the relaxation time changes with energy, and not on its length. The second set of values has scattering in proportion to the density of states, which in doped crystals missed measurements by more, nearly always falling short, and sometimes had the wrong sign.", "The highest power factor is sought among the dopings of 10¹⁷ to 10²¹ per cm³ that give the coefficient the carriers' own sign, and leave the Fermi level within 0.5 eV of the gap.", "Doping only moves the Fermi level in the static crystal's bands, which is crude at 10²¹ per cm³. Phonon drag and polarons are left out, and whether the crystal can be so doped or so heated isn't calculated."], "caution": "Some of these results are doubtful; see the notes after them.", "values": {"net_doping_per_cm3": [1e+18, 1e+19, 1e+20, 1e+21], "seebeck_coefficient_microvolt_per_K": {"300 K": [376, 240, 83, null], "600 K": [87, 231, 140, null], "900 K": [34, 101, 169, 46]}, "seebeck_coefficient_with_scattering_by_density_of_states_microvolt_per_K": {"300 K": [284, 183, 60, null], "600 K": [-19, 140, 105, null], "900 K": [-35, 17, 122, 0]}, "seebeck_coefficient_by_axis_microvolt_per_K": {"a": {"300 K": [388, 240, 83, null], "600 K": [152, 253, 139, null], "900 K": [106, 159, 170, 39]}, "c": {"300 K": [246, 230, 87, null], "600 K": [-199, 35, 152, null], "900 K": [-210, -159, 159, 91]}}, "conductivity_over_relaxation_time_1e18_per_ohm_m_s": {"300 K": [0.1, 0.92, 8.3, null], "600 K": [0.69, 1.1, 7.8, null], "900 K": [2.1, 2.3, 7.4, 46]}, "conductivity_over_relaxation_time_by_axis_1e18_per_ohm_m_s": {"a": {"300 K": [0.14, 1.3, 12, null], "600 K": [0.85, 1.5, 11, null], "900 K": [2.5, 2.8, 10, 59]}, "c": {"300 K": [0.027, 0.21, 1.7, null], "600 K": [0.38, 0.34, 1.7, null], "900 K": [1.5, 1.2, 1.9, 21]}}, "undoped_seebeck_coefficient_microvolt_per_K": {"300 K": 99, "600 K": 56, "900 K": 26}, "undoped_seebeck_coefficient_with_scattering_by_density_of_states_microvolt_per_K": {"300 K": -52, "600 K": -44, "900 K": -41}, "undoped_seebeck_coefficient_by_axis_microvolt_per_K": {"a": {"300 K": 169, "600 K": 125, "900 K": 99}, "c": {"300 K": -241, "600 K": -219, "900 K": -215}}, "undoped_conductivity_over_relaxation_time_1e18_per_ohm_m_s": {"300 K": 0.045, "600 K": 0.68, "900 K": 2.1}, "undoped_conductivity_over_relaxation_time_by_axis_1e18_per_ohm_m_s": {"a": {"300 K": 0.056, "600 K": 0.82, "900 K": 2.5}, "c": {"300 K": 0.023, "600 K": 0.41, "900 K": 1.5}}, "undoped_carriers_of_each_sign_per_cm3": {"300 K": 2.7e+17, "600 K": 4.4e+18, "900 K": 1.5e+19}, "fermi_level_below_the_valence_band_top_eV": {"300 K": [-0.06, 0.0, 0.11, null], "600 K": [-0.1, -0.05, 0.09, null], "900 K": [-0.11, -0.09, 0.06, 0.49]}, "conductivity_mass_in_electron_masses": {"300 K": [0.3, 0.31, 0.34, null], "600 K": [0.34, 0.34, 0.36, null], "900 K": [0.37, 0.37, 0.39, 0.61]}, "seebeck_mass_in_electron_masses": {"300 K": [0.62, 0.63, 0.63, null], "600 K": [0.62, 0.62, 0.6, null], "900 K": [0.59, 0.59, 0.58, 0.52]}, "highest_power_factor_over_relaxation_time_1e10_W_per_m_K2_s": {"300 K": 6.8, "600 K": 15, "900 K": 22}, "doping_at_that_power_factor_per_cm3": {"300 K": 4e+19, "600 K": 8e+19, "900 K": 2e+20}, "seebeck_coefficient_at_that_power_factor_microvolt_per_K": {"300 K": 140, "600 K": 153, "900 K": 144}, "gap_of_these_bands_eV": 0.18}, "structure": {"cell": {"a": 8.495, "c": 6.717}, "sites": [["In", "4a", 0, 0, 0.25], ["Al", "4b", 0, 0.5, 0.25], ["Te", "8h", 0.1695, 0.6695, 0]], "relaxed_in": "r²SCAN+rVV10", "starting_structure": "a calculated one, made by putting other elements into a structure from the Materials Project or the Crystallography Open Database and relaxing it with the learned potential PET-OMat"}, "ground_state": {"method": "r²SCAN+rVV10", "program": "dft", "energy_above_hull_meV_per_atom": 0, "magnetic_order": "none"}, "notes_on_the_results": {"notes": ["The bands are r²SCAN's, corrected by a fit to HSE06's own levels at 36 k-points. Near the edges the fit misses a point that is left out of it by about 1 meV, on average.", "The bands have a gap of 0.18 eV, against a gap of 0.06 eV in r²SCAN with spin–orbit coupling.", "Within 0.3 eV of their top, the valence bands have maxima at a point near k = (0, 0, 0.67) (2 valleys). Here k is in the reciprocal axes of the conventional cell. Valleys with a barrier of under 15 meV between them count as one.", "The undoped crystal's own electrons and holes change the coefficient by 10 μV/K or more up to 10¹⁸ per cm³ at 300 K, up to 10¹⁹ at 600 K and up to 10²⁰ at 900 K, and the second set's often at heavier doping and lower temperature too. Those values hang on the gap, and on giving electrons and holes the same relaxation time.", "The undoped values hang on the gap, and the coefficient above all on the assumption that electrons and holes have the same relaxation time. At 300, 600 and 900 K the two sets disagree even in its sign, so the bands alone don't settle it.", "A null Seebeck coefficient at one doping is where the Fermi level would lie over 0.5 eV beyond the gap, which wasn't calculated.", "The remaining notes are on the crystal's structure and ground state.", "In r²SCAN+rVV10, a gap as narrow as this crystal's is often half the real one, or less."]}, "run_times": {"this_property": ["r²SCAN single point, 3 runs (8 atoms): from 8 s (45 k-points) to 13 s (360 k-points) on 4 vCPUs (AMD EPYC), summing to 31 s.", "r²SCAN single point with band energies, 2 runs (8 atoms, 192 k-points): 11 s (bands at 14 k-points) and 19 s (bands at 95 k-points) on 4 vCPUs (AMD EPYC).", "r²SCAN+SOC single point with band energies, 4 runs (8 atoms, 6×6×6 k-mesh): from 12 s (bands at 6 k-points) to 29 s (bands at 70 k-points) on 16 vCPUs (AMD EPYC), summing to 74 s.", "Gaussian-process model of a hybrid's correction to the bands, 3 runs: 1 s each on 4 vCPUs (Intel Xeon), summing to 3 s.", "HSE06+SOC single point with band energies, 2 runs (8 atoms, 3×3×3 k-mesh, light settings): 58 s (bands at 18 k-points) and 62 s (bands at 12 k-points) on 16 vCPUs (AMD EPYC).", "BoltzTraP2, band interpolation and Boltzmann transport (8 atoms, 3 bands, 127 irreducible k-points): 2 s on 4 vCPUs (Intel Xeon).", "BoltzTraP2, band interpolation and search for valleys (8 atoms, 3 bands, 127 irreducible k-points): 2 s on 4 vCPUs (Intel Xeon).", "Together these used 56 vCPU-minutes."]}}